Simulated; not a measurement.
{"formula": "NiRhRuO6", "space_group": "P-31c", "property": "refractive index and optical absorption", "method": {"name": "r²SCAN+U by independent particles, moved to HSE06's gap, without excitons, local fields, phonons or spin–orbit coupling", "program": "dft", "known_error": "We have no test on magnets, and in our tests on 54 other crystals with direct gaps over 1.2 eV, it missed the refractive index measured below the gap by 3% on average."}, "notes": ["The onsets share the error of HSE06's gap. In our tests on 44 magnetic insulators of 3d metals, HSE06 missed the measured gap, mostly an edge of absorption, by 0.7 eV on average, and was usually too wide.", "Coordinates of k are in the reciprocal axes of the conventional cell.", "The remaining notes are on the crystal's structure and ground state.", "The ground state leaves out spin–orbit coupling, which is strong on Rh and Ru, and can change or remove the moments, and with them the order and any gap.", "r²SCAN+U can choose the wrong magnetic order, or give one to a crystal that really has none."], "caution": "Some of these results are doubtful; see the notes after them.", "values": {"refractive_index_at_long_wavelengths": 4.44, "electronic_permittivity": 19.7, "refractive_index_at_589_nm": 2.3, "refractive_index_at_589_nm_by_polarisation": {"across c": 2.22, "along c": 2.48}, "birefringence_at_long_wavelengths": 0.81, "birefringence_at_589_nm": 0.268, "abbe_number": null, "onset_of_direct_absorption_at_1_per_μm_eV": 0.91, "onset_above_band_gap_eV": 0.15, "onset_of_direct_absorption_at_10_per_μm_eV": 0.96, "direct_absorption_at_589_nm_per_μm": 23, "efficiency_of_an_ideal_solar_cell_0.5_μm_thick_by_direct_absorption_percent": 22.6}, "structure": {"cell": {"a": 5.031, "c": 8.61}, "sites": [["Ni", "2b", 0, 0, 0], ["Rh", "2c", "1/3", "2/3", 0.25], ["Ru", "2d", "2/3", "1/3", 0.25], ["O", "12i", 0.0018, 0.3468, 0.6284]], "relaxed_in": "r²SCAN+U (U = 2.4 eV on Ni)", "starting_structure": "a calculated one from the Alexandria database"}, "ground_state": {"method": "r²SCAN+U", "program": "dft", "energy_above_hull_meV_per_atom": 97, "magnetic_order": "antiferromagnetic", "kind_of_order_is_decided_in_this_method": false}, "notes_on_the_results": {"notes": ["Every transition is moved up by 0.51 eV, which makes the least direct gap 0.90 eV, as in HSE06. The band gap in HSE06 is 0.75 eV, and without phonons nothing is absorbed between the two.", "The transition across r²SCAN+U's least direct gap, at a point near k = (0, 0, 0.39), is weak: its Kane energy 2|p|²/m is 0.03 eV, as a mean over polarisations (0.04 across c and 0.00 along c). That is summed over the 2 transitions within about 0.03 eV of the lowest. No transition at that point up to 3.0 eV higher has a mean Kane energy of 1 eV. But absorption is strong just above that gap, so the transition across the least direct gap doesn't describe the edge.", "The polarisations' onsets lie close together: their spread, from where one reaches 1 per μm to where all do, is 0.02 eV.", "Up to 8 eV, the mean ε₂, smoothed by 0.1 eV, has peaks of 46 at 1.1 eV, 6.8 at 2.4 eV, 6.3 at 3.6 eV and 8.2 at 6.6 eV.", "Light of 589 nm lies above the direct gap, so the index there is the real part of a complex one, which we haven't tested and which can change fast with the wavelength. The mean index rises by 0.5259 from 656 to 486 nm, for an Abbe number of 2.5, which doesn't count, since the crystal absorbs at or near those wavelengths.", "Sunlight (AM1.5G) offers 57.5 mA/cm² above the band gap of 0.75 eV, of which a film 500 nm thick on a mirror, with no reflection at its front, absorbs 52.0 by direct transitions. With only the radiative loss of a perfect absorber with that gap, a film's efficiency would be 22.6%. That is as uncertain as the absorption near the edge.", "The shift exceeds the gap that it corrects, so the strength of the absorption near the edge is uncertain. Where that absorption is strong, the index is uncertain too, even at long wavelengths. In a magnet one shift for all transitions is crude, and those within an ion's own shell, which colour many such crystals, are missing. Its magnetic order, with its orbitals, has less symmetry than the given structure, and so adds to any difference between polarisations. Domains, or warmth, would average that part out.", "HSE06 can hold up moments and open a false gap in a compound of a 4d or 5d metal that is really a metal, as many ruthenates and molybdates are.", "The remaining notes are on the crystal's structure and ground state.", "The magnetic order is undecided, since the lowest states are too close to rank with confidence.", "In its magnetic order, a distortion shifts atoms by up to 0.05 Å, which is averaged out in the structure that is given.", "The crystal has moments on Rh and Ru, which have no U, and in our tests on such compounds so narrow a gap in r²SCAN+U was typically a seventh of HSE06's."]}, "run_times": {"this_property": ["HSE06 single point with band energies, 5 runs (18 atoms, 48 k-points, spin-polarised): from 53 s (bands at 5 k-points) to 2.4 min (bands at 21 k-points) on 16 vCPUs (AMD EPYC), summing to 8.1 min.", "PBEsol+U single point, 7 runs (18 atoms, 18 k-points, spin-polarised): 8 to 29 s each on 4 vCPUs, summing to 2.0 min.", "PBEsol+U search for the lowest filling of the orbitals (18 atoms, 18 k-points, spin-polarised, light settings): 1.7 min on 4 vCPUs (Intel Xeon).", "r²SCAN+U single point with independent-particle optics (18 atoms, 320 k-points, 163 bands, k·p interpolation between the k-points, spin-polarised): 77 s on 16 vCPUs (AMD EPYC).", "r²SCAN+U single point with independent-particle optics (18 atoms, 320 k-points, 1 k-point for the optics, 51 empty bands, spin-polarised): 82 s on 16 vCPUs (AMD EPYC).", "Together these used 3.1 vCPU-hours."]}}